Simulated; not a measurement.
{"formula": "Ba3Bi2TeO9", "space_group": "P-3c1", "property": "refractive index and optical absorption", "method": {"name": "r²SCAN with spin–orbit coupling, by independent particles, with the shift that would give HSE06's gap without the coupling, and without excitons, local fields or phonons", "program": "dft", "known_error": "In our tests it missed 15 measured gaps of compounds of Tl, Pb or Bi by 0.4 eV on average, mostly too low, and eight refractive indices were 4% too high."}, "notes": ["Each transition is smeared by 0.1 eV, which limits how well an onset is placed.", "The remaining notes are on the crystal's structure and ground state.", "With spin–orbit coupling a gap in r²SCAN is usually too narrow, so it needn't be nearer the real one than the gap without."], "structure": {"cell": {"a": 6.212, "c": 14.819}, "sites": [["Ba", "2a", 0, 0, 0.25], ["Ba", "4d", "1/3", "2/3", 0.081], ["Bi", "4d", "1/3", "2/3", 0.3324], ["Te", "2b", 0, 0, 0], ["O", "6f", 0.4459, 0, 0.25], ["O", "12g", 0.0759, 0.2857, 0.9248]], "relaxed_in": "r²SCAN", "starting_structure": "a measured one from the Crystallography Open Database"}, "values": {"refractive_index_at_long_wavelengths": 2.25, "electronic_permittivity": 5.05, "refractive_index_at_589_nm": 2.4, "refractive_index_at_589_nm_by_polarisation": {"across c": 2.43, "along c": 2.36}, "birefringence_at_long_wavelengths": 0.063, "birefringence_at_589_nm": 0.074, "abbe_number": null, "onset_of_direct_absorption_at_1_per_μm_eV": 2.61, "onset_above_band_gap_eV": 0.34, "onset_of_direct_absorption_at_10_per_μm_eV": 2.96, "direct_absorption_at_589_nm_per_μm": 0, "efficiency_of_an_ideal_solar_cell_0.5_μm_thick_by_direct_absorption_percent": 9.4}, "ground_state": {"method": "r²SCAN", "program": "dft", "energy_above_hull_meV_per_atom": 0, "magnetic_order": "none"}, "notes_on_the_results": {"notes": ["Every transition is moved up by 0.52 eV, which without the coupling would make the least direct gap 3.26 eV, as in HSE06. The coupling narrows r²SCAN's least direct gap by 0.83 eV, to 1.91 eV, which the shift makes 2.43 eV. It narrows r²SCAN's band gap by 0.84 eV, and the same change turns the 3.11 eV in HSE06 into 2.27 eV.", "The polarisations' onsets lie close together: their spread, from where one reaches 1 per μm to where all do, is 0.02 eV.", "Up to 9 eV, the mean ε₂, smoothed, has peaks of 3.2 at 3.6 eV and 4.5 at 5.2 eV.", "The mean index rises by 0.2168 from 656 to 486 nm, for an Abbe number of 6.5, which doesn't count, since the crystal absorbs at or near those wavelengths.", "Sunlight (AM1.5G) offers 9.5 mA/cm² above the band gap of 2.27 eV, of which a film 500 nm thick on a mirror, with no reflection at its front, absorbs 5.2 by direct transitions. With only the radiative loss of a perfect absorber with that gap, a film's efficiency would be 9.4%.", "Without the coupling, by the same functional and shift, absorption would reach 1 per μm at 3.35 eV, which is 0.24 eV above its band gap of 3.11 eV; the spread between polarisations would be 0.18 eV; the index at 589 nm would be 2.30; the Abbe number would be 13.9; a film's efficiency would be 1.9%.", "The remaining notes are on the crystal's structure and ground state.", "Without spin–orbit coupling, a wide gap in r²SCAN of an oxide of Bi is typically within about 10% of the measured edge of absorption."]}, "run_times": {"this_property": ["HSE06 single point with band energies (30 atoms, 36 k-points, bands at 3 k-points): 60 s on 16 vCPUs (AMD EPYC).", "r²SCAN+SOC single point with band energies (30 atoms, 36 k-points, with a search for the band edges over many further k-points): 36 s on 16 vCPUs (AMD EPYC).", "r²SCAN+SOC single point with independent-particle optics (30 atoms, 50 k-points, 1,350-point k-mesh for the optics, 262 empty bands): 88 min on 32 vCPUs (AMD EPYC).", "r²SCAN single point with independent-particle optics (30 atoms, 50 k-points, 1,350-point k-mesh for the optics, 131 empty bands): 5.5 min on 16 vCPUs (AMD EPYC).", "r²SCAN single point with independent-particle optics (30 atoms, 50 k-points, 131 empty bands): 34 min on 4 vCPUs (AMD EPYC).", "Together these used 51 vCPU-hours."]}}